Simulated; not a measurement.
{"formula": "Sc2Co3Ge5", "space_group": "C2/c", "property": "relaxed structure and formation energy", "method": {"name": "r²SCAN", "program": "dft", "known_error": "On magnetic metals in our tests, it missed measured formation enthalpies by 0.08 eV per atom and volumes by 2% on average. Its competing phases and elements may have used any of our builds. Put on one zero, their energies agreed within 0.13 meV per atom in nine of ten, but about one magnetic run in fifty ended in another state."}, "notes": ["A learned potential took the relaxation's first steps, and DFT finished it. No distortion of lower symmetry was looked for, except any that an order of spins or orbitals brings, so the crystal may be unstable against one.", "The hull is built from a list of measured and predicted phases of these elements, in the same method. Most of those were relaxed by a learned potential and then loosely by DFT, which in a few left the potential's cell as it was.", "In our tests the cohesive energies of 22 transition metals missed by 0.4 eV per atom on average, and a compound carries its elements' errors in proportion.", "The states at the Fermi level are averaged over about 0.1 eV.", "A label such as Co1 counts that element's sites, in the structure's order.", "The formation energy is relative to hcp Sc (ferromagnetic in r²SCAN, unlike the real metal; the moments lower that metal by about 40 meV per Sc atom), ferromagnetic fcc Co (lower in r²SCAN than its usual form) and diamond Ge.", "r²SCAN puts the magnetic metals Cr, Fe and Co too low in energy beside many of their compounds, so one that has been made can seem unstable, most of all where that element is among its competing phases. In our tests, the formation energies of CoSb, Co₂P, Zr₂Co, HfCo₂, FeGe, FeSi and Cr₃Si lay about 0.1 to 0.2 eV per atom above measured ones, but those of Pt's alloys with Cr or Fe (CrPt₃, FePt, FePt₃ and Fe₃Pt) lay about as far below.", "r²SCAN can give a metal moments that are too large, or that the real one lacks, and can choose the wrong order."], "caution": "Some of these results are doubtful; see the notes after them.", "values": {"formation_energy_eV_per_atom": -0.43, "energy_above_hull_meV_per_atom": 14, "cohesive_energy_eV_per_atom": 4.59, "band_gap_eV": 0.0, "states_at_fermi_level_per_eV_per_atom": 0.35, "unenhanced_sommerfeld_coefficient_mJ_per_K2_per_mol_of_atoms": 0.82, "density_g_per_cm3": 6.96, "volume_Å3_per_atom": 15.02, "magnetic_order": "antiferromagnetic", "kind_of_order_is_decided_in_this_method": false, "net_moment_μB_per_formula_unit": 0.0, "dimensions_of_bonding": 3, "is_polar": false, "nearest_neighbours_Å": {"Co–Ge": 2.25, "Sc–Ge": 2.83}, "neighbours": {"Sc": "10 Ge at 2.83 to 3.20 Å, 6 Co at 2.95 to 3.39 Å and 2 Sc at 3.69 and 3.71 Å [1 more Co at 3.58 Å]", "Co1": "6 Ge at 2.35 to 2.62 Å and 2 Co at 2.78 Å", "Co2": "5 Ge at 2.25 to 2.38 Å, 1 Co at 2.93 Å and 4 Sc at 2.95 to 3.16 Å", "Ge1": "4 Co (2 at 2.32 and 2 at 2.35 Å), 3 Ge (2 at 2.80 and 1 at 3.04 Å) and 4 Sc (2 at 2.94 and 2 at 3.20 Å)", "Ge2": "3 Co (2 at 2.38 and 1 at 2.62 Å), 5 Ge (2 at 2.64, 2 at 2.79 and 1 at 3.04 Å) and 4 Sc (2 at 2.92 and 2 at 3.07 Å)", "Ge3": "3 Co (2 at 2.27 and 1 at 2.38 Å), 4 Ge (2 at 2.62 and 2 at 2.79 Å) and 4 Sc (2 at 2.91 and 2 at 3.13 Å)", "Ge4": "3 Co (1 at 2.25, 1 at 2.35 and 1 at 2.42 Å), 2 Ge at 2.62 and 2.64 Å and 4 Sc at 2.83 to 3.14 Å"}, "lowest_mixture_of_other_formulas": [{"formula": "Sc4Co7Ge6", "space_group": "Im-3m", "share_of_atoms": 0.567, "formation_energy_eV_per_atom": -0.536, "structure_is_from": "the Materials Project"}, {"formula": "Sc4Co4Ge7", "space_group": "I4/mmm", "share_of_atoms": 0.25, "formation_energy_eV_per_atom": -0.565, "structure_is_from": "the Materials Project"}, {"formula": "Ge", "share_of_atoms": 0.183}], "energy_above_that_mixture_meV_per_atom": 14}, "structure": {"cell": {"a": 10.637, "b": 11.573, "c": 5.562, "beta": 118.69}, "sites": [["Sc", "8f", 0.2308, 0.1457, 0.2315], ["Co", "4e", 0, 0.5024, 0.25], ["Co", "8f", 0.0923, 0.1427, 0.6222], ["Ge", "4e", 0, 0.0131, 0.25], ["Ge", "4e", 0, 0.2759, 0.25], ["Ge", "4e", 0, 0.7077, 0.25], ["Ge", "8f", 0.1771, 0.4131, 0.1779]], "relaxed_in": "r²SCAN", "before_relaxation": {"source": "a guess, made by putting other elements into another crystal's structure, and relaxing or resizing it with learned potentials", "space_group": "C2/c", "cell": {"a": 10.699, "b": 11.508, "c": 5.571, "beta": 119.07}, "sites": [["Sc", "8f", 0.2304, 0.1446, 0.2302], ["Co", "4e", 0, 0.5012, 0.25], ["Co", "8f", 0.0922, 0.1425, 0.6214], ["Ge", "4e", 0, 0.0126, 0.25], ["Ge", "4e", 0, 0.2763, 0.25], ["Ge", "4e", 0, 0.7075, 0.25], ["Ge", "8f", 0.1777, 0.4124, 0.1797]]}}, "notes_on_the_results": {"notes": ["Another structure of this formula, one from Alexandria in space group Cmc2_1, lies 8 meV per atom above the crystal.", "The relaxed crystal is itself among the listed phases, one built by analogy with a form of Y₂Co₃Ge₅.", "The magnetic order is undecided, since the lowest states are too close to rank with confidence."]}, "run_times": {"relaxation_and_ground_state": ["The learned potential PET-OMat, first guess at the structure, which DFT may not use (20 atoms): 9 s on 4 vCPUs (Intel Xeon).", "r²SCAN single point (20 atoms, 36 k-points, spin-polarised): 67 s on 4 vCPUs (Intel Xeon).", "r²SCAN single point, 15 runs: from 18 s (20 atoms, 120 k-points, light settings) to 6.8 min (40 atoms, 72 k-points, spin-polarised, light settings) on 16 vCPUs, summing to 26 min.", "r²SCAN relaxation, 2 runs (spin-polarised): 69 s (20 atoms, 144 k-points, 7 steps) and 90 s (40 atoms, 80 k-points, 6 steps) on 16 vCPUs.", "r²SCAN single point (40 atoms, 72 k-points, spin-polarised, light settings): 8.1 min on 16 vCPUs (Intel Xeon).", "r²SCAN single point with band energies (40 atoms, 162 k-points, bands at 196 k-points, spin-polarised): 3.2 min on 16 vCPUs (AMD EPYC).", "Together these used 11 vCPU-hours."]}}